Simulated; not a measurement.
{"title": "On GaN(0001), with three Cl for every four top Ga atoms, HCOOH hands one HCOO to one Ga atom, and leaves with one of the surface's halogen atoms", "sort": "barrier of a ligand exchange", "process": "A model of a step in thermal atomic layer etching. Materials and reagents are varied systematically, so this pair needn't be a known or workable etch.", "equation": "Cl* + HCOOH → HCOO* + HCl", "notation": "A star marks what is bound to the surface. Each gas is the one written molecule, though some would condense or form dimers, as those of Al and Ga do strongly.", "surface": "GaN(0001), with three Cl for every four top Ga atoms. The reacting atom is one of the top Ga atoms, chosen for its bonds to Cl. It starts with 3 N and 2 Cl as neighbours, of which no Cl is terminal. Only paths that hand the ligand to that atom were searched.", "series": [{"series": "On chlorides, heavier halides and chlorinated surfaces, HCOOH hands one HCOO to a metal atom, and leaves with one of the surface's halogen atoms", "what_changes": "the surface", "here": "GaN(0001), with three Cl for every four top Ga atoms"}, {"series": "On GaN(0001), with three Cl for every four top Ga atoms, HL hands one L to one Ga atom, and leaves with one of the surface's halogen atoms", "what_changes": "the ligand L", "here": "HCOO"}], "method": {"slab": "The slab was cut from the bulk crystal, with 4 bilayers, and H on three in four of the back's N atoms, which fills its bands. The lowest 2 bilayers and those H are held. For this record DFT relaxed all but the 57 held atoms of the slab's 114 (Ga₄₈N₄₈H₉Cl₉), in a periodic cell of 11.01 by 11.01 Å at 120° (1.05 nm²) that is 27.5 Å high.", "dft": "Plane-wave PAW DFT, with a cutoff of 540 eV (around which the plane waves fade out), a 2×2 mesh of k-points shifted from Γ by 0.5 and 0.5 of a step, Gaussian smearing of 0.02 eV and a dipole correction. Each gas is one molecule in a box, at the same cutoff. Structures were converged on r²SCAN+rVV10's own forces, to 0.03 eV/Å unless a doubt says otherwise, by our optimiser, in which a learned potential only chooses the next point. Each energy is then a single point with a search for lower electronic states, magnetic ones included. The values in HSE06-D3(BJ), rev-vdW-DF2, RPBE and ωB97M-V are such single points on r²SCAN+rVV10's structures, and not those methods' own minima or saddles. RPBE has no dispersion term, so can put a state that dispersion binds, as it does a large adsorbed molecule, far too high.", "search": "Paths were searched with the potential PET-MAD (PET-MAD-S 1.6, learned from r²SCAN without spin), with D3(BJ) added. From 32 choices of reacting atoms it relaxed 204 poses with the bonds half made, tried to climb from 38 of them to saddles, and drove the bonds from 20 other starts, and found 11 paths, repeats included. The choices were of these sorts: H goes to a terminal Cl that isn't bonded to that Ga atom; H goes to a bridging Cl of the same Ga atom; H goes to a bridging Cl that isn't bonded to that Ga atom. 6 of the lowest paths were then tried in DFT. The record gives one that runs downhill from the gas if there is one, and otherwise the lowest, preferring those without side reactions. Each saddle has a negative curvature in DFT, and was followed down on both sides. A lower path, or another reaction altogether, may exist. Any barrier between the gas and the path's start wasn't searched for in DFT. Where a path's products lie above its saddle, it was ranked mostly by their energy in the potential. The potential also searched for deeper bound states, from about 30 starts in which the ligand had already passed. In r²SCAN+rVV10, none had a rise to the products over 0.1 eV above the path's largest.", "zero_point_terms": "They are harmonic, from the vibrations of 19 atoms at and around the reacting bonds, with all the others held.", "warnings": "The optimiser's points go through the program's interface for dynamics, which can warn of a trajectory's energy whenever the search jumps to an unrelated structure. A real change of electronic state at a given structure shows against its single point, and is then listed as a doubt."}, "known_errors": ["This sort missed our check against the temperatures at which chlorosilanes begin to exchange Cl for F on fluoride powders, which tests only an order. Over 14 cases, the path's highest point over the free reagent in r²SCAN+rVV10 put 16 of 22 like pairs (73%) in the measured order, where the mark was 75% and chance gives 50%. No other reagent or sort of surface was tested. Si(CH₃)₄, which doesn't react, lay above SiCl₄ on 5 of the 5 fluorides that have both values, where the mark was 5 of 6. No single step's measured barrier was found.", "A search with twice the effort and another seed led DFT to a highest saddle or a product over 0.1 eV lower in 8 of 28 repeated cases (by up to 1.19 eV), and to another sort of outcome in 3. On bare oxides alone, it found a lower one in 4 of 7. A finer k-mesh changed 14 cases' energies by 0.003 eV on average (0.4% of their mean size), and by at most 0.01.", "Molecules and crystals passed our check of the changes between like cases, against measured or tabulated enthalpies, which include the vibrations that these energies lack. r²SCAN+rVV10's mean errors, with their shares of the enthalpies' mean size, were 0.17 eV (5%) for 19 sublimations of halides, 0.10 eV (9%) for 13 gaseous dimers and adducts, 0.31 eV (33%) for 9 gas reactions that each exchange two to four F for Cl (half of it from InF₃ alone) and 0.33 eV (35%) for 4 reactions that form gaseous acetylacetonates. In the first two groups its values mostly lie above the enthalpies. On r²SCAN+rVV10's structures the four shares were 4, 8, 50 and 52% in HSE06-D3(BJ); 11, 10, 39 and 46% in rev-vdW-DF2; 43, 42, 41 and 53% in RPBE; 4, 5, 35 and 24% in ωB97M-V.", "Energies are electronic ones, extrapolated to no smearing, with no zero-point, thermal or entropy terms and no spin–orbit coupling. They hold for this slab and coverage, and the slab's size wasn't varied for this case."], "doubts": ["The slab is undoped, so the field of the crystal's spontaneous polarisation isn't screened by carriers.", "Some of these results are doubtful; see the notes after them."], "reacting_bonds": {"site_and_mechanism": "H goes to a bridging Cl that isn't bonded to that Ga atom", "bonds_to_form": ["O118–Ga90", "H115–Cl108"], "bonds_to_break": ["H115–O116"], "bonds_free_to_break_or_stay": ["Cl108–Ga85", "Cl108–Ga88"]}, "outcome": "One saddle was found on the path.", "values": [{"quantity": "barrier", "definition": "The energy of the saddle less that of the path's start.", "eV": {"r²SCAN+rVV10": 1.29, "HSE06-D3(BJ)": 1.34, "rev-vdW-DF2": 1.16, "RPBE": 1.19, "ωB97M-V": 1.41}, "agreement": "The slab's 4 methods with dispersion span 0.25 eV, or 19% of r²SCAN+rVV10's value.", "zero_point_term_to_add_eV": {"r²SCAN+rVV10": -0.17}}, {"quantity": "saddle's energy from the gas", "definition": "The energy of the saddle less that of the reactants apart. It's negative where the saddle lies below the gas's level.", "eV": {"r²SCAN+rVV10": 0.48, "HSE06-D3(BJ)": 0.58, "rev-vdW-DF2": 0.71, "RPBE": 1.65, "ωB97M-V": 0.54}, "agreement": "The slab's 4 methods with dispersion agree on the sign, and span 0.23 eV, or 48% of r²SCAN+rVV10's value. RPBE, without dispersion, has the same sign as r²SCAN+rVV10.", "zero_point_term_to_add_eV": {"r²SCAN+rVV10": -0.06}}, {"quantity": "reverse barrier, with further reactions", "definition": "The energy of the saddle less that of the path's end. It isn't that of the equation as written, since other bonds have changed too (in the path's end, Cl107–H115 formed, and Cl108–H115 parted).", "eV": {"r²SCAN+rVV10": 0.08, "HSE06-D3(BJ)": 0.06, "rev-vdW-DF2": 0.07, "RPBE": 0.1, "ωB97M-V": -0.03}, "agreement": "The slab's 4 methods with dispersion lie on both sides of zero, and span 0.11 eV.", "zero_point_term_to_add_eV": {"r²SCAN+rVV10": 0.01}}, {"quantity": "largest rise", "definition": "Each method's own largest rise from one state to a later one, between the reactants and the products, among the states that it calculated. In r²SCAN+rVV10 it's from the path's start to the saddle.", "eV": {"r²SCAN+rVV10": 1.29, "HSE06-D3(BJ)": 1.34, "rev-vdW-DF2": 1.16, "RPBE": 1.65, "ωB97M-V": 1.44}, "agreement": "The slab's 4 methods with dispersion span 0.28 eV, or 22% of r²SCAN+rVV10's value.", "zero_point_term_to_add_eV": {"r²SCAN+rVV10": -0.17}}, {"quantity": "adsorption energy", "definition": "The energy of the path's start less that of the reactants apart. It's negative where the gas binds, before it reacts. Only places near the reacting sites were searched.", "eV": {"r²SCAN+rVV10": -0.8, "HSE06-D3(BJ)": -0.76, "rev-vdW-DF2": -0.45, "RPBE": 0.46, "ωB97M-V": -0.87}, "agreement": "The slab's 4 methods with dispersion agree on the sign, and span 0.42 eV, or 52% of r²SCAN+rVV10's value. RPBE, without dispersion, has the opposite sign to r²SCAN+rVV10.", "zero_point_term_to_add_eV": {"r²SCAN+rVV10": 0.1}}, {"quantity": "reaction energy", "definition": "The energy of the products apart less that of the reactants apart. It's negative where the step releases energy. The surface after was relaxed from this path's end, and may not be in its lowest form.", "eV": {"r²SCAN+rVV10": 0.42, "HSE06-D3(BJ)": 0.56, "rev-vdW-DF2": 0.46, "RPBE": 0.64, "ωB97M-V": 0.43}, "agreement": "The slab's 4 methods with dispersion agree on the sign, and span 0.14 eV, or 33% of r²SCAN+rVV10's value. RPBE, without dispersion, has the same sign as r²SCAN+rVV10.", "zero_point_term_to_add_eV": {"r²SCAN+rVV10": -0.13}}, {"quantity": "reaction energy before anything leaves, with further reactions", "definition": "The energy of the path's end less that of the reactants apart. It isn't that of the equation as written, since other bonds have changed too (in the path's end, Cl107–H115 formed, and Cl108–H115 parted).", "eV": {"r²SCAN+rVV10": 0.41, "HSE06-D3(BJ)": 0.52, "rev-vdW-DF2": 0.64, "RPBE": 1.55, "ωB97M-V": 0.56}, "agreement": "The slab's 4 methods with dispersion agree on the sign, and span 0.23 eV, or 56% of r²SCAN+rVV10's value. RPBE, without dispersion, has the same sign as r²SCAN+rVV10.", "zero_point_term_to_add_eV": {"r²SCAN+rVV10": -0.07}}, {"quantity": "desorption energy of what leaves, with further reactions", "definition": "The energy of the products apart less that of the path's end. It includes the surface's relaxation afterwards, and no barrier to it was searched for. It isn't that of the equation as written, since other bonds have changed too (in the path's end, Cl107–H115 formed, and Cl108–H115 parted).", "eV": {"r²SCAN+rVV10": 0.02, "HSE06-D3(BJ)": 0.05, "rev-vdW-DF2": -0.17, "RPBE": -0.91, "ωB97M-V": -0.14}, "agreement": "The slab's 4 methods with dispersion disagree on the sign, and span 0.22 eV.", "zero_point_term_to_add_eV": {"r²SCAN+rVV10": -0.06}}, {"quantity": "reaction energy once the surface has settled", "definition": "The same equation's energy, with the surface after in the lowest form that a separate search found for the ligand on that atom. It was relaxed by DFT, at a cutoff of 570 eV throughout, and no path to it was calculated. This record's doubts don't cover that form. In that form, 1 of the surface's own Cl has gone to a new site, and that state's energy includes this, on which the methods can differ much.", "eV": {"r²SCAN+rVV10": -0.67, "rev-vdW-DF2": -0.44, "RPBE": -0.08, "HSE06-D3(BJ)": -0.52, "ωB97M-V": -0.71}, "agreement": "The slab's 4 methods with dispersion agree on the sign, and span 0.27 eV, or 40% of r²SCAN+rVV10's value. RPBE, without dispersion, has the same sign as r²SCAN+rVV10."}], "rate_constants": {"about": "log₁₀ of rates in s⁻¹ over one saddle at one site, by harmonic transition-state theory. Each takes its method's energies, and r²SCAN+rVV10's quantum vibrations of the atoms that the zero-point terms cover, with those under 50 cm⁻¹ raised to that. The spread is that of the methods with dispersion. It isn't the whole error, since tunnelling, other paths, anharmonic motion and the other atoms' entropy are left out. None is given where a barrier is too low for the theory, or from a molecule that the method binds by under 3kT. They haven't been checked against measurements, and aren't rates of growth or etching.", "tables": [{"of": "From the gas over the saddle. It's for a free site and an ideal gas at 1 Torr, and holds while adsorbed molecules mostly desorb again. None is given where they would mostly fill the site.", "rates": [{"celsius": 150, "log10_per_second": {"r²SCAN+rVV10": -5.1, "HSE06-D3(BJ)": -6.2, "rev-vdW-DF2": -7.8, "RPBE": -19.0, "ωB97M-V": -5.8}, "spread_in_decades": 2.7}, {"celsius": 250, "log10_per_second": {"r²SCAN+rVV10": -4.1, "HSE06-D3(BJ)": -5.0, "rev-vdW-DF2": -6.3, "RPBE": -15.3, "ωB97M-V": -4.6}, "spread_in_decades": 2.2}, {"celsius": 350, "log10_per_second": {"r²SCAN+rVV10": -3.4, "HSE06-D3(BJ)": -4.2, "rev-vdW-DF2": -5.2, "RPBE": -12.8, "ωB97M-V": -3.8}, "spread_in_decades": 1.8}]}, {"of": "From the path's start over the saddle. The molecule can desorb instead, so this doesn't rank gases by how readily they react.", "rates": [{"celsius": 150, "log10_per_second": {"r²SCAN+rVV10": -0.6, "HSE06-D3(BJ)": -1.2, "rev-vdW-DF2": 0.9, "RPBE": null, "ωB97M-V": -2.0}, "spread_in_decades": 2.9}, {"celsius": 250, "log10_per_second": {"r²SCAN+rVV10": 2.1, "HSE06-D3(BJ)": 1.6, "rev-vdW-DF2": 3.2, "RPBE": null, "ωB97M-V": 0.9}, "spread_in_decades": 2.3}, {"celsius": 350, "log10_per_second": {"r²SCAN+rVV10": 3.8, "HSE06-D3(BJ)": 3.4, "rev-vdW-DF2": 4.8, "RPBE": null, "ωB97M-V": 2.9}, "spread_in_decades": 1.9}]}]}, "states": {"about": "All of these are r²SCAN+rVV10's, unless a key names another method. An atom's number is its place in the cell, and a bonded neighbour is any atom within about 1.3 times the sum of the covalent radii, which at a saddle can be a mere contact. Energies count from the surface before the step, with any arriving gas far away. An imaginary wavenumber is from DFT's curvature along a direction that the optimiser's model gave, so its size is a lower limit. Stiff vibrations are the harmonic ones above 1300 cm⁻¹, of the atoms around the reacting bonds alone. A slab's gap and edges are those of the whole thin slab at its k-points, surface states and underside included, so they aren't the material's own. Those points omit Γ, so they can overstate even the slab's gap, and serve only to compare states. Where a molecule has no bound empty level, its LUMO is a state of its box. The dipole is the whole cell's, and is positive where its positive end is on top.", "in_order": [{"state": "the surface before the step", "is": "a minimum", "lengths_Å": {"Cl108–Ga85": 2.64, "Cl108–Ga88": 2.29}, "bonded_neighbours_Å": {"Ga85": "N76 1.95, N84 1.97, N73 1.98, Cl106 2.59, Cl108 2.64", "Ga88": "N75 1.94, N78 1.95, N76 1.96, Cl108 2.29", "Ga90": "N74 1.95, N78 1.97, N81 1.98, Cl111 2.58, Cl107 2.64", "Cl108": "Ga88 2.29, Ga85 2.64"}, "bader_charges_e": {"Ga85": 1.68, "Ga88": 1.68, "Ga90": 1.68, "Cl108": -0.6}, "gap_eV": {"r²SCAN+rVV10": 3.03, "HSE06-D3(BJ)": 3.75}, "band_edges_from_the_vacuum_eV": {"r²SCAN+rVV10": {"highest_filled": -7.92, "lowest_empty": -4.89}, "HSE06-D3(BJ)": {"highest_filled": -8.5, "lowest_empty": -4.75}}, "dipole_e_Å": -2.03}, {"state": "the arriving gas", "is": "a molecule of CH₂O₂", "lengths_Å": {"H115–O116": 0.97}, "stiff_vibrations_per_cm": [1302, 1404, 1809, 3031, 3709], "bonded_neighbours_Å": {"H115": "O116 0.97", "O116": "H115 0.97, C117 1.34", "O118": "C117 1.20"}, "bader_charges_e": {"H115": 0.59, "O116": -1.15, "O118": -1.21}, "homo_lumo_gap_eV": {"r²SCAN+rVV10": 6.06, "HSE06-D3(BJ)": 7.47}}, {"state": "the path's start", "is": "a minimum", "energy_eV": -0.8, "lengths_Å": {"O118–Ga90": 1.88, "H115–Cl108": 2.07, "H115–O116": 1.0, "Cl108–Ga85": 3.64, "Cl108–Ga88": 2.18}, "stiff_vibrations_per_cm": [1410, 1444, 1670, 3160, 3191], "bonded_neighbours_Å": {"Ga85": "N84 1.96, N73 1.96, N76 1.98, Cl106 2.13", "Ga88": "N75 1.95, N78 1.96, N76 1.97, Cl108 2.18", "Ga90": "O118 1.88, N74 1.92, N81 1.93, N78 1.93", "Cl108": "Ga88 2.18", "H115": "O116 1.00", "O116": "H115 1.00, C117 1.28", "O118": "C117 1.24, Ga90 1.88"}, "bader_charges_e": {"Ga85": 1.66, "Ga88": 1.67, "Ga90": 1.77, "Cl108": -0.6, "H115": 0.64, "O116": -1.17, "O118": -1.31, "sum over the atoms from the gas": 0.03}, "gap_eV": {"r²SCAN+rVV10": 2.05, "HSE06-D3(BJ)": 2.78}, "dipole_e_Å": -2.03, "other_bonds_since_the_reactants": "Ga86–Cl111 and Ga93–Cl109 formed, and Ga86–Cl106, Ga90–Cl107, Ga90–Cl111, Ga92–Cl114 and Ga93–Cl111 parted"}, {"state": "the saddle", "is": "a saddle", "energy_eV": 0.48, "lengths_Å": {"O118–Ga90": 1.81, "H115–Cl108": 1.36, "H115–O116": 2.14, "Cl108–Ga85": 3.73, "Cl108–Ga88": 2.32}, "angles_deg": {"O116–H115–Cl108": 120, "Ga85–Cl108–H115": 140, "Ga88–Cl108–H115": 96}, "imaginary_wavenumber_per_cm": 478, "stiff_vibrations_per_cm": [1397, 1737, 2005, 3056], "bonded_neighbours_Å": {"Ga85": "N73 1.95, N84 1.95, N76 1.98, Cl106 2.14", "Ga88": "N78 1.93, N75 1.93, N76 1.94, Cl108 2.32", "Ga90": "O118 1.81, N81 1.95, N74 1.95, N78 1.97", "Cl108": "H115 1.36, Ga88 2.32", "H115": "Cl108 1.36", "O116": "C117 1.21", "O118": "C117 1.33, Ga90 1.81"}, "bader_charges_e": {"Ga85": 1.66, "Ga88": 1.67, "Ga90": 1.77, "Cl108": -0.36, "H115": 0.44, "O116": -1.2, "O118": -1.3}, "gap_eV": {"r²SCAN+rVV10": 1.92, "HSE06-D3(BJ)": 2.83}, "dipole_e_Å": -2.39, "other_bonds_since_the_reactants": "Ga86–Cl111 and Ga93–Cl109 formed, and Ga86–Cl106, Ga90–Cl107, Ga90–Cl111, Ga92–Cl114 and Ga93–Cl111 parted"}, {"state": "the path's end", "is": "a minimum", "energy_eV": 0.41, "lengths_Å": {"O118–Ga90": 1.8, "H115–Cl108": 1.56, "H115–O116": 2.64, "Cl108–Ga85": 3.75, "Cl108–Ga88": 2.23}, "stiff_vibrations_per_cm": [1405, 1758, 3034], "bonded_neighbours_Å": {"Ga85": "N84 1.96, N73 1.96, N76 1.98, Cl106 2.13", "Ga88": "N78 1.94, N75 1.95, N76 1.95, Cl108 2.23", "Ga90": "O118 1.80, N81 1.95, N74 1.96, N78 1.97", "Cl108": "H115 1.56, Ga88 2.23", "H115": "Cl107 1.53, Cl108 1.56", "O116": "C117 1.20", "O118": "C117 1.33, Ga90 1.80"}, "bader_charges_e": {"Ga85": 1.66, "Ga88": 1.67, "Ga90": 1.77, "Cl108": -0.46, "H115": 0.43, "O116": -1.2, "O118": -1.29}, "gap_eV": {"r²SCAN+rVV10": 1.66, "HSE06-D3(BJ)": 2.61}, "dipole_e_Å": -2.45, "other_bonds_since_the_reactants": "Ga86–Cl111, Ga93–Cl109 and Cl107–H115 formed, and Ga86–Cl106, Ga90–Cl107, Ga90–Cl111, Ga92–Cl114 and Ga93–Cl111 parted"}, {"state": "the surface after the step", "is": "a minimum", "lengths_Å": {"O118–Ga90": 1.97}, "stiff_vibrations_per_cm": [1387, 1798, 3035], "bonded_neighbours_Å": {"Ga85": "N84 1.95, N76 1.95, N73 1.98, Cl106 2.17", "Ga88": "N78 1.96, N75 1.98, N76 2.01, O118 2.19, Cl110 2.54", "Ga90": "N74 1.94, N81 1.96, N78 1.97, O118 1.97", "O116": "C117 1.19", "O118": "C117 1.36, Ga90 1.97, Ga88 2.19"}, "bader_charges_e": {"Ga85": 1.66, "Ga88": 1.73, "Ga90": 1.74, "O116": -1.18, "O118": -1.26}, "gap_eV": {"r²SCAN+rVV10": 2.61, "HSE06-D3(BJ)": 3.55}, "band_edges_from_the_vacuum_eV": {"r²SCAN+rVV10": {"highest_filled": -7.69, "lowest_empty": -5.08}, "HSE06-D3(BJ)": {"highest_filled": -8.5, "lowest_empty": -4.95}}, "dipole_e_Å": -2.14, "other_bonds_since_the_reactants": "Ga86–Cl111, Ga88–Cl110, Ga88–O118, Ga89–Cl110, Ga91–Cl113 and Ga93–Cl109 formed, and Ga86–Cl106, Ga89–Cl109, Ga90–Cl107, Ga91–Cl110, Ga92–Cl114 and Ga93–Cl111 parted"}, {"state": "the leaving gas", "is": "a molecule of HCl", "lengths_Å": {"H115–Cl108": 1.28}, "stiff_vibrations_per_cm": [2971], "bonded_neighbours_Å": {"Cl108": "H115 1.28", "H115": "Cl108 1.28"}, "bader_charges_e": {"Cl108": -0.29, "H115": 0.29}, "homo_lumo_gap_eV": {"r²SCAN+rVV10": 7.77, "HSE06-D3(BJ)": 8.29}}]}, "structures": {"about": "Positions in Å of the reacting groups and the atoms that hold them, with the vacuum along +z. The minima and saddles are r²SCAN+rVV10's. The slab is periodic in its plane, so two bonded atoms may be printed a cell apart.", "the path's start": "N73 -1.85 6.38 14.76; N74 3.65 -0.01 14.73; N75 0.92 1.61 14.76; N76 0.94 4.80 14.79; N78 3.67 3.17 14.74; N81 6.45 1.54 14.79; N84 -1.82 3.19 14.77; Ga85 -0.92 4.79 15.45; Ga88 1.85 3.18 15.44; Ga90 4.59 1.56 15.31; Cl106 -1.00 4.96 17.57; Cl107 1.89 0.02 17.58; Cl108 1.59 3.27 17.60; H115 3.08 2.54 18.84; O116 3.86 2.11 19.28; C117 4.62 1.65 18.35; O118 4.32 1.80 17.15; H119 5.51 1.14 18.69", "the saddle": "N73 -1.85 6.37 14.75; N74 3.65 0.00 14.73; N75 0.92 1.60 14.77; N76 0.95 4.79 14.80; N78 3.68 3.16 14.74; N81 6.45 1.54 14.79; N84 -1.82 3.20 14.76; Ga85 -0.93 4.80 15.44; Ga88 1.86 3.18 15.38; Ga90 4.60 1.56 15.41; Cl106 -0.85 4.97 17.57; Cl107 1.84 -0.01 17.59; Cl108 1.56 3.16 17.68; H115 2.12 1.93 17.89; O116 3.72 1.71 19.30; C117 4.52 1.58 18.42; O118 4.21 1.84 17.16; H119 5.56 1.27 18.59", "the path's end": "N73 -1.85 6.37 14.75; N74 3.65 0.00 14.74; N75 0.92 1.60 14.77; N76 0.95 4.80 14.80; N78 3.68 3.16 14.74; N81 6.45 1.54 14.79; N84 -1.82 3.19 14.76; Ga85 -0.92 4.79 15.45; Ga88 1.86 3.18 15.41; Ga90 4.60 1.57 15.42; Cl106 -0.90 4.93 17.58; Cl107 1.83 0.03 17.63; Cl108 1.62 3.10 17.63; H115 1.81 1.55 17.71; O116 3.88 1.62 19.35; C117 4.62 1.51 18.42; O118 4.23 1.78 17.17; H119 5.67 1.21 18.52"}, "notes_on_the_results": {"doubts": ["What leaves is still bonded at the path's end (Ga88–Cl108), yet its leaving costs little or nothing. The surface's rearrangement afterwards probably hides that cost, so the desorption energy and the largest rise may be far too low.", "By the path's end, Cl107–H115 formed, and Cl108–H115 parted too. The equation doesn't show that, and the energies include it.", "At the path's start Cl111 has already moved 1.9 Å, and bonded to a new metal atom. That move's saddle wasn't sought, and may be the higher one.", "This path leaves the surface 1.09 eV above its lowest form, so its reaction energy, and any rise to its products, overstate what the exchange has to cost."]}, "run_times": ["search for a molecule's low forms with the learned potential OrbMol-v2, 2 runs (2 to 5 atoms): 9 to 11 s each on 8 vCPUs (AMD EPYC).", "search for the step's paths with the learned potential PET-MAD and D3(BJ) (119 atoms): 6,769 s on 16 vCPUs (AMD EPYC).", "r²SCAN+rVV10 relaxation, with the learned potential PET-MAD choosing the steps, 10 runs (114 to 119 atoms): 90 to 323 s each on 16 vCPUs (AMD EPYC, Intel Xeon).", "r²SCAN+rVV10 single point, with a search for lower electronic states, 13 runs (114 to 119 atoms): 128 to 342 s each on 16 vCPUs (AMD EPYC, AMD EPYC 9755, Intel Xeon).", "r²SCAN+rVV10 relaxation of a molecule in the DFT code, with the learned potential PET-MAD choosing the steps, 3 runs (2 to 5 atoms): 14 to 17 s each on 8 vCPUs (AMD EPYC, AMD EPYC 9755).", "r²SCAN+rVV10 single point of a molecule in the DFT code, with a search for lower electronic states, 5 runs (2 to 5 atoms): 13 to 40 s each on 8 vCPUs (AMD EPYC, AMD EPYC 9755).", "r²SCAN+rVV10 search for saddles and their ends in the DFT code, with the learned potential PET-MAD choosing the steps (119 atoms): 3,178 s on 16 vCPUs (Intel Xeon).", "rev-vdW-DF2 single point of a molecule in the DFT code, with a search for lower electronic states, 4 runs (2 to 5 atoms): 12 to 21 s each on 8 vCPUs (AMD EPYC).", "RPBE single point of a molecule in the DFT code, with a search for lower electronic states, 4 runs (2 to 5 atoms): 8 to 13 s each on 8 vCPUs (AMD EPYC).", "HSE06-D3(BJ) single point of a molecule in the DFT code, with a search for lower electronic states, 4 runs (2 to 5 atoms): 10 to 28 s each on 8 vCPUs (AMD EPYC).", "ωB97M-V single point of a molecule in the DFT code, with a search for lower electronic states, 4 runs (2 to 5 atoms): 28 to 72 s each on 8 vCPUs (AMD EPYC).", "rev-vdW-DF2 single point, with a search for lower electronic states, 3 runs (114 to 117 atoms): 121 to 240 s each on 16 vCPUs (Intel Xeon).", "RPBE single point, with a search for lower electronic states, 3 runs (114 to 117 atoms): 67 to 406 s each on 16 vCPUs (AMD EPYC, Intel Xeon).", "HSE06-D3(BJ) single point, with a search for lower electronic states, 3 runs (114 to 117 atoms): 27 to 36 s each on one H100.", "ωB97M-V single point, with a search for lower electronic states, 3 runs (114 to 117 atoms): 65 to 77 s each on one H100.", "rev-vdW-DF2 single points on 4 structures in the DFT code, with a search for lower electronic states (119 atoms): 350 s on 16 vCPUs (AMD EPYC).", "RPBE single points on 4 structures in the DFT code, with a search for lower electronic states (119 atoms): 318 s on 16 vCPUs (AMD EPYC).", "HSE06-D3(BJ) single points on 4 structures in the DFT code, with a search for lower electronic states (119 atoms): 117 s on one H100.", "ωB97M-V single points on 4 structures in the DFT code, with a search for lower electronic states (119 atoms): 263 s on one H100.", "r²SCAN+rVV10 force constants by finite differences in the DFT code, 5 runs (114 to 119 atoms): 1,643 to 2,553 s each on 16 vCPUs (AMD EPYC, Intel Xeon 6975P-C).", "r²SCAN+rVV10 force constants by finite differences in the DFT code, 2 runs (2 to 5 atoms): 23 to 71 s each on 8 vCPUs (AMD EPYC).", "search for bound states with the learned potential PET-MAD and D3(BJ) (119 atoms): 431 s on 16 vCPUs (AMD EPYC).", "search for low forms with the learned potential PET-MAD and D3(BJ) (117 atoms): 1,769 s on 16 vCPUs (AMD EPYC).", "r²SCAN+rVV10 relaxation of a molecule in the DFT code, with the learned potential OrbMol-v2 choosing the steps, 2 runs (2 to 5 atoms): 13 to 16 s each on 16 vCPUs (AMD EPYC)."]}